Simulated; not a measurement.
{"formula": "Mn4GaAl", "space_group": "P-1", "property": "surface energy and work function", "of": {"face": "(0 1 0)", "termination": "half a plane of Al, with Mn at 0.67 Å beneath it as cut"}, "method": {"name": "r²SCAN on a slab", "program": "dft", "known_error": "In our r²SCAN tests on four faces of Fe and Ni, work functions were 0.25 to 1.0 eV too low, and Fe's mean surface energy matched measurement; other magnets' are untested."}, "notes": ["The slab was started in the crystal's magnetic order, and no other was tried at the face.", "The surface stress is rough: in our test on one face of a metal, it went from 0.8 to 1.9 N/m with the mesh and the thickness.", "The moments are sizes, for each element's outermost atoms, however deep those lie. Each is within a sphere whose radius is about 0.4 of its atom's shortest bond, so a change in that bond at the face changes the value by that alone.", "The cut leaves half of one plane on each side, and a face that ends in a whole plane can have very different values.", "The cut breaks 23.9 Mn–Al (2.66 to 2.83 Å), 23.9 Mn–Mn (2.64 to 2.90 Å), 9.6 Mn–Ga (2.85 Å) and 4.8 Ga–Al (2.76 Å) bonds per nm², for the two new faces together.", "The slab is bare and stoichiometric. A learned potential (PET-OMat) chose its cut and starting positions, from which r²SCAN relaxed it. A reconstruction may have been missed, and no other thickness was tried.", "The remaining notes are on the crystal's structure and ground state.", "r²SCAN can give a metal moments that are too large, or that the real one lacks, and can choose the wrong order.", "r²SCAN's large moments on Mn made several metals' volumes over 5% too large in our tests."], "values": {"surface_energy_J_per_m2": 1.81, "work_function_eV": 4.17, "tensile_surface_stress_averaged_over_directions_N_per_m": 1.4, "outer_atoms_move_out_from_slab_middle_A": {"Al": -0.07}, "moment_within_spheres_of_topmost_atoms_μB": {"Mn": 4.1}, "their_moment_within_spheres_in_the_crystal_μB": {"Mn": 3.61}}, "structure": {"cell": {"a": 4.478, "b": 4.829, "c": 4.834, "alpha": 95.97, "beta": 105.21, "gamma": 117.47}, "sites": [["Mn", "2i", 0.1708, 0.8394, 0.5019], ["Mn", "2i", 0.3268, 0.6617, 0.9913], ["Ga", "1a", 0, 0, 0], ["Al", "1h", 0.5, 0.5, 0.5]], "relaxed_in": "r²SCAN", "starting_structure": "a calculated one from the Alexandria database", "slab": {"atoms": 96, "thickness_A": 16.5, "surface_cell": {"a": 9.67, "b": 8.96, "gamma": 105.2}}}, "ground_state": {"method": "r²SCAN", "program": "dft", "energy_above_hull_meV_per_atom": 33, "magnetic_order": "antiferromagnetic"}, "notes_on_the_results": {"notes": ["Another cut of this face gives 1.76 J/m², as the mean of its two sides.", "The remaining notes are on the crystal's structure and ground state.", "The crystal's relaxation began in space group Cmmm with 6 atoms in the primitive cell, and didn't keep that symmetry."]}, "run_times": {"this_property": ["The learned potential PET-OMat, first guess at the structure, which DFT may not use (12 atoms): 10 s on 4 vCPUs (AMD EPYC).", "The learned potential PET-OMat, screening and relaxations of candidate slabs, 5 runs: from 43 s (at most 96 atoms, 1 face) to 3.5 min (at most 96 atoms, 17 faces) on 16 vCPUs, summing to 7.4 min.", "r²SCAN relaxation in a fixed cell, 4 runs (spin-polarised, cell with vacuum): from 2.0 min (36 atoms, 35 k-points, 6 steps) to 4.4 min (96 atoms, 20 k-points, 7 steps) on 16 vCPUs (AMD EPYC), summing to 12 min.", "r²SCAN single point, 8 runs (spin-polarised): from 42 s (12 atoms, 1,365 k-points) to 3.9 min (96 atoms, 42 k-points, cell with vacuum) on 16 vCPUs (AMD EPYC), summing to 16 min.", "Together these used 9.4 vCPU-hours.", "These runs were for 4 cuts of its faces together."]}}